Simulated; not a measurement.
{"formula": "CrSnTaO6", "space_group": "P-31c", "property": "electric field gradients and quadrupole couplings", "method": {"name": "r²SCAN+U (U = 1 eV on Cr)", "program": "dft", "known_error": "In our tests on 74 crystals, none a known magnet or with a U, 83 quadrupole couplings lay typically 10% from the measured ones, but small ones can be far off, and in four salts with nearly degenerate d orbitals Fe's Mössbauer splittings were mostly 1.6 to 3 times too large."}, "notes": ["The gradients are for atoms at rest. Vzz is the tensor's principal value of largest size. A coupling is the size of eQVzz/h, for the isotope's tabulated quadrupole moment Q (Stone, IAEA, INDC(NDS)-0833, 2021).", "Spin–orbit coupling is left out, which can move the gradients at and beside Sn and Ta. In our tests it moved some heavy elements' by next to nothing, and Bi's in Bi₂Se₃ by over half.", "The gradients are those of the magnetic state, whose order, uneven filling of the orbitals or slight distortion can give a site a gradient or an asymmetry that the structure's symmetry forbids. Where it makes a site's atoms differ, the largest is given. An NQR line leaves out the hyperfine field of that order, which would split it.", "The remaining notes are on the crystal's structure and ground state.", "In our tests on oxides, the gap in r²SCAN with a U missed measured ones by 0.5 eV on average, and was about as often too wide as too narrow.", "r²SCAN+U can choose the wrong magnetic order, or give one to a crystal that really has none."], "caution": "Some of these results are doubtful; see the notes after them.", "values": {"sites": {"Cr": {"Vzz_1e21_V_per_m2": 0.4, "asymmetry": 0.03, "isotope": "53Cr", "quadrupole_coupling_size_MHz": 1.46, "highest_NQR_line_MHz": 0.729}, "Sn": {"Vzz_1e21_V_per_m2": 4.8, "asymmetry": 0.0}, "Ta": {"Vzz_1e21_V_per_m2": 11.6, "asymmetry": 0.0, "isotope": "181Ta", "quadrupole_coupling_size_MHz": 888, "highest_NQR_line_MHz": 190}, "O": {"Vzz_1e21_V_per_m2": 6.85, "asymmetry": 0.93, "Vzz_axis": "at 75° to its shortest bond (to Ta)", "isotope": "17O", "quadrupole_coupling_size_MHz": 4.24, "highest_NQR_line_MHz": 1.13}}}, "structure": {"cell": {"a": 5.161, "c": 8.7}, "sites": [["Cr", "2b", 0, 0, 0], ["Sn", "2c", "1/3", "2/3", 0.25], ["Ta", "2d", "2/3", "1/3", 0.25], ["O", "12i", 0.0121, 0.3386, 0.6266]], "relaxed_in": "r²SCAN+U (U = 1 eV on Cr)", "starting_structure": "a calculated one from the Alexandria database"}, "ground_state": {"method": "r²SCAN+U", "program": "dft", "energy_above_hull_meV_per_atom": 177, "magnetic_order": "antiferromagnetic"}, "notes_on_the_results": {"notes": ["By Löwdin's projections, O's p orbital along the axis of Vzz holds 1.58 electrons, and the two across it 1.72 each on average. These counts move charge from anions to cations, so they compare only between sites with like neighbours, and to about 0.03 electron. In our tests an imbalance of under 0.2 electron followed the gradient poorly.", "Where the asymmetry is near 1, Vzz's sign and axis say little."]}, "run_times": {"this_property": ["r²SCAN+U single point with electric field gradients (36 atoms, 160 k-points, spin-polarised): 46 s on 16 vCPUs (AMD EPYC).", "r²SCAN+U single point (36 atoms, 160 k-points, spin-polarised): 57 s on 16 vCPUs (AMD EPYC).", "Together these used 27 vCPU-minutes."]}}